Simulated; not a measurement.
{"formula": "MgPt9Sn2", "space_group": "P4/mmm", "property": "Bader charges", "method": {"name": "r²SCAN, with Bader's analysis of the density", "program": "our DFT code", "known_error": "In our tests on over 100 crystals, our DFT code's and VASP's mean charges of an element differed by 0.01 e in the median, and by about 0.3 e at most, in perchlorates, where our DFT code's match a calculation with all the electrons."}, "notes": ["Sites are numbered by element in the order of the structure's list, and are given only where an element's atoms differ by 0.05 e or more.", "A Bader charge is not an oxidation state: in a salt it's usually smaller, and in an alloy it also counts how the atoms share the space.", "Our own script averages the atoms' charges, and gives any maximum of the density on a bond between two like atoms of a non-metal or metalloid to those atoms.", "Electrons between the atoms, as in an electride, count as an atom's unless the density has a maximum there.", "The values leave out spin–orbit coupling."], "structure": {"cell": {"a": 3.989, "c": 11.994}, "sites": [["Mg", "1a", 0, 0, 0], ["Pt", "1c", 0.5, 0.5, 0], ["Pt", "2e", 0, 0.5, 0.5], ["Pt", "2h", 0.5, 0.5, 0.3321], ["Pt", "4i", 0, 0.5, 0.1609], ["Sn", "2g", 0, 0, 0.3274]], "relaxed_in": "r²SCAN", "starting_structure": "a calculated one from the Alexandria database"}, "values": {"mean_charges_e": {"Mg": 1.66, "Pt": -0.46, "Sn": 1.24}, "charges_of_unlike_sites_e": {"Pt1": -0.48, "Pt2": -0.39, "Pt3": -0.44, "Pt4": -0.5}, "mean_basin_volumes_Å3": {"Mg": 5.0, "Pt": 17.7, "Sn": 13.4}}, "ground_state": {"method": "r²SCAN", "program": "our DFT code", "energy_above_hull_meV_per_atom": 0, "magnetic_order": "none"}, "run_times": {"this_property": ["Our DFT code, r²SCAN single point with Bader charges (12 atoms, 486 k-points): 32 s on 4 vCPUs (AMD EPYC)."]}}